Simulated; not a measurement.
{"formula": "Ca6CuIn5", "space_group": "Cmmm", "property": "relaxed structure and formation energy", "method": {"name": "r²SCAN", "program": "dft", "known_error": "On alloys and other crystals with few anions or none in our tests, it missed measured formation enthalpies by 0.05 eV per atom and volumes by 1.5% on average. Its competing phases and elements may have used any of our builds. Put on one zero, their energies agreed within 0.13 meV per atom in nine of ten, but about one magnetic run in fifty ended in another state."}, "notes": ["A learned potential took the relaxation's first steps, and DFT finished it. No distortion of lower symmetry was looked for, except any that an order of spins or orbitals brings, so the crystal may be unstable against one.", "The hull is built from a list of measured and predicted phases of these elements, in the same method. Most of those were relaxed by a learned potential and then loosely by DFT, which in a few left the potential's cell as it was.", "In our tests the cohesive energies of 22 transition metals missed by 0.4 eV per atom on average, and a compound carries its elements' errors in proportion.", "The states at the Fermi level are averaged over about 0.1 eV.", "A label such as Ca1 counts that element's sites, in the structure's order.", "The formation energy is relative to fcc Ca, fcc Cu and tetragonal In.", "Our list of phases has no other structure of this formula, so none was compared."], "structure": {"cell": {"a": 5.343, "b": 16.055, "c": 7.65}, "sites": [["Ca", "4k", 0, 0, 0.2388], ["Ca", "8n", 0, 0.3401, 0.2456], ["Cu", "2b", 0.5, 0, 0], ["In", "2c", 0.5, 0, 0.5], ["In", "4i", 0, 0.1724, 0], ["In", "4j", 0, 0.1702, 0.5]], "relaxed_in": "r²SCAN", "before_relaxation": {"source": "a calculated one from the Alexandria database", "space_group": "Cmmm", "cell": {"a": 5.363, "b": 16.15, "c": 7.75}, "sites": [["Ca", "4k", 0, 0, 0.2385], ["Ca", "8n", 0, 0.3398, 0.2455], ["Cu", "2b", 0.5, 0, 0], ["In", "2c", 0.5, 0, 0.5], ["In", "4i", 0, 0.1728, 0], ["In", "4j", 0, 0.1697, 0.5]]}}, "values": {"formation_energy_eV_per_atom": -0.468, "energy_above_hull_meV_per_atom": 47, "cohesive_energy_eV_per_atom": 2.83, "band_gap_eV": 0.0, "states_at_fermi_level_per_eV_per_atom": 0.53, "unenhanced_sommerfeld_coefficient_mJ_per_K2_per_mol_of_atoms": 1.24, "density_g_per_cm3": 4.44, "volume_Å3_per_atom": 27.34, "magnetic_order": "none", "dimensions_of_bonding": 3, "is_polar": false, "nearest_neighbours_Å": {"Ca–Cu": 3.18, "Ca–In": 3.22}, "neighbours": {"Ca1": "2 Cu at 3.24 Å, 6 In (2 at 3.32, 2 at 3.34 and 2 at 3.38 Å) and 5 Ca (1 at 3.65 and 4 at 3.71 Å)", "Ca2": "1 Cu at 3.18 Å, 7 In at 3.22 to 3.35 Å and 3 Ca (2 at 3.71 and 1 at 3.76 Å)", "Cu": "8 Ca (4 at 3.18 and 4 at 3.24 Å) [cube]", "In1": "8 Ca (4 at 3.22 and 4 at 3.34 Å)", "In2": "8 Ca (4 at 3.27, 2 at 3.28 and 2 at 3.32 Å) and 2 In at 3.65 Å", "In3": "8 Ca (4 at 3.31, 2 at 3.35 and 2 at 3.38 Å) and 2 In at 3.70 Å"}, "shortest_distances_of_other_pairs_Å": {"Cu–In": 3.82}, "lowest_mixture_of_other_formulas": [{"formula": "CaIn", "space_group": "I4/mmm", "share_of_atoms": 0.7, "formation_energy_eV_per_atom": -0.586, "structure_is_from": "the Materials Project"}, {"formula": "Ca2In", "space_group": "Pnma", "share_of_atoms": 0.2, "formation_energy_eV_per_atom": -0.468, "structure_is_from": "the Materials Project"}, {"formula": "CaCu5", "space_group": "P6/mmm", "share_of_atoms": 0.1, "formation_energy_eV_per_atom": -0.115, "structure_is_from": "the Materials Project"}], "energy_above_that_mixture_meV_per_atom": 47}, "notes_on_the_results": {"notes": ["The relaxed crystal is itself among the listed phases, one from Alexandria.", "No lower state came from starting with parallel or opposed spins. The first, coarse run had moments, which died in the relaxation."]}, "run_times": {"relaxation_and_ground_state": ["The learned potential PET-MAD, first guess at the structure, which DFT may not use (12 atoms): 12 s on 4 vCPUs (AMD EPYC).", "r²SCAN single point, 9 runs (12 atoms): from 17 s (120 k-points, light settings) to 61 s (120 k-points, spin-polarised, light settings) on 4 vCPUs (AMD EPYC), summing to 5.0 min.", "r²SCAN single point (12 atoms, 270 k-points): 11 s on 16 vCPUs (AMD EPYC).", "r²SCAN relaxation, 2 runs (12 atoms, 144 k-points, spin-polarised, 4 steps): 22 to 27 s each on 16 vCPUs (AMD EPYC).", "r²SCAN single point with band energies (12 atoms, 144 k-points, bands at 116 k-points): 24 s on 16 vCPUs (Intel Xeon).", "Together these used 43 vCPU-minutes."]}}